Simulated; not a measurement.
{"material": "amorphous SiO₂/largely crystalline HfO₂ with an oxide layer of 50% Ga and 50% Lu", "family": "dipole layers between amorphous silica and largely crystalline hafnia", "design": {"dopant": "Ga", "codopant": "Lu", "share": 50}, "added_cations_1e14_per_cm2": {"Ga": 3.63, "Lu": 3.63}, "method": "Learned potentials made this structure. NEP89 quenched the two films, and PET-MAD relaxed them, and then, with every mass set to 25 u, melted the middle of the stack at 5000 K, held it at 3200 K for 4.5 ps, cooled it to 1400 K in 9 ps and then to 100 K, and relaxed it. r²SCAN at 500 eV (PAW, Γ point, dipole correction) then relaxed it for up to 12 steps, towards 0.12 eV/Å. Atoms tagged 0 stayed where the potentials put them, and those tagged 2 moved as one body. The undoped stacks' and crystalline oxides' values were calculated beforehand in the DFT code, with the same PAW files. A threshold shift is the vacuum step of a blank, which is the same stack with a layer of HfO₂, less this stack's.", "check_against_measurements": "This method missed its check: for six elements, differences between mean shifts were 0.32 V off, where 0.25 was allowed and predicting no change gives 0.44. That supports a large change's direction, and not its size. The other quantities are unchecked. No measured shift was compared for Ga. No measured shift was compared for Lu.", "limits": "There is no silicon channel, gate metal or fixed charge, and the layer was put at the interface by hand. The potentials have no explicit long-range electrostatics. PET-MAD's energies favour large dipoles more than r²SCAN's do, so it probably exaggerates differences between layers. The slab's free faces can set its gap. The melt's height is fixed by an assumed volume for each oxide, which the added thickness mostly repeats.", "note": "This is one small glass. Its step scatters from glass to glass by 0.6 to 1.2 V, depending on the layer, so only the mean of many is a prediction. A state's shares are as the DFT code divides it among the atoms, and another division would give other shares.", "zero_of_the_shifts": "The blank only adds HfO₂ to HfO₂, which should shift nothing, yet its vacuum step lies 0.26 ± 0.05 V from that of the stack with no layer, for an unknown cause. So the zero of these shifts is unsure by about that much, and those from the blank were mostly more negative than the measured ones.", "threshold_shift_of_all_cells_V": {"mean": 0.022, "standard_error": 0.071, "cells": 127, "mean_from_the_stack_with_no_layer": 0.288}, "r2SCAN": {"vacuum_step_hafnia_less_silica_eV": -1.886, "slab_gap_eV": 3.782, "highest_filled_state_shares": {"Si": 0.02, "O": 0.93, "Hf": 0.01, "Ga": 0.0, "Lu": 0.04}, "lowest_empty_state_shares": {"Si": 0.0, "O": 0.39, "Hf": 0.61, "Ga": 0.0, "Lu": 0.0}, "threshold_shift_V": 0.103, "largest_force_left_eV_per_angstrom": 0.189, "dopants": {"Ga": {"effective_coordination_number": 4.08, "oxygen_bond_angstrom": 1.875, "share_of_its_oxygens_on_Si": 0.62, "share_of_its_oxygens_on_Hf": 0.38}, "Lu": {"effective_coordination_number": 5.81, "oxygen_bond_angstrom": 2.271, "share_of_its_oxygens_on_Si": 0.5, "share_of_its_oxygens_on_Hf": 0.59}}, "Si_O_Si_bridges": 40, "oxygens_on_one_Si": 16, "O_O_bonds": 0}, "structure_from_the_learned_potentials": {"cell_angstrom": [10.5, 10.5, 29.0], "elements": "Si Si Si O O Si O Si O O O O O Si O Si O Si O O O Si O O Si O O O O O Si Si Si O Si Si O Si O O O O Si O Si O O O O O Si Si O O O Si Si O O O Si O O Si O O O O O O O O O O Hf O Hf Hf Hf O O Hf O O O O O O Hf Hf O Hf Hf O O Hf Hf O O Hf Hf Hf O O O Hf O Hf O Hf Hf O O O O O Hf O O Hf O O O O O O O O O O Hf O O O O O Hf O O Hf O O O Hf Ga Lu O O O Lu Lu O O O O Ga Ga O O O O O Lu Ga", "tags": "01111111100001010101110111110010001100111110011111000000000100001001011121112222112112211221212212122121211122121112112211112121121122212122222111111111111111111111", "positions_angstrom": [[6.223, 4.49, 6.637], [5.783, 4.289, 9.689], [9.253, 2.138, 10.989], [0.157, 1.724, 11.683], [6.907, 9.447, 13.211], [1.091, 5.532, 11.005], [1.018, 4.906, 9.507], [9.187, 7.242, 11.633], [10.098, 5.87, 11.664], [4.187, 0.811, 5.986], [7.568, 8.087, 6.088], [6.368, 3.982, 8.165], [7.666, 4.291, 5.889], [4.594, 9.859, 15.785], [9.73, 7.758, 7.569], [3.269, 0.145, 11.634], [4.166, 2.169, 8.181], [6.969, 3.281, 12.331], [9.373, 4.705, 7.824], [10.192, 8.459, 11.19], [4.011, 3.04, 16.354], [2.931, 2.101, 15.48], [4.89, 8.663, 6.442], [8.658, 7.262, 13.161], [5.959, 9.444, 11.955], [5.673, 5.876, 9.838], [6.846, 3.75, 10.771], [6.722, 10.355, 10.854], [3.679, 10.112, 8.28], [10.27, 10.38, 7.297], [7.481, 0.128, 9.464], [9.988, 9.17, 8.311], [6.169, 7.696, 6.897], [6.127, 0.39, 8.462], [6.475, 7.234, 10.008], [4.58, 6.961, 14.7], [9.416, 6.224, 5.54], [9.2, 7.764, 6.034], [9.58, 3.49, 10.148], [1.705, 4.516, 12.143], [2.612, 3.06, 14.168], [2.143, 9.619, 11.192], [1.184, 8.511, 10.494], [8.571, 9.499, 8.988], [10.389, 3.931, 8.836], [4.098, 9.548, 17.277], [8.522, 1.317, 9.778], [4.34, 3.741, 10.227], [1.779, 7.011, 10.74], [6.242, 1.124, 17.965], [9.216, 4.729, 6.193], [3.746, 9.859, 6.66], [6.428, 7.874, 8.521], [5.076, 3.48, 6.032], [2.205, 9.547, 6.119], [0.645, 10.102, 5.964], [0.906, 2.618, 6.294], [0.977, 9.071, 8.931], [0.717, 1.18, 5.492], [3.631, 6.4, 13.539], [3.995, 2.358, 6.56], [5.842, 6.102, 6.599], [2.51, 2.918, 6.168], [4.596, 0.791, 8.943], [4.188, 0.919, 10.47], [0.59, 2.769, 7.914], [10.373, 3.712, 5.617], [5.681, 8.065, 11.142], [10.183, 8.895, 5.268], [4.476, 9.961, 12.429], [2.746, 1.587, 12.213], [6.19, 6.899, 14.662], [9.812, 4.77, 21.909], [1.437, 1.545, 15.88], [10.223, 2.601, 16.118], [8.341, 1.791, 15.94], [1.063, 0.635, 22.202], [6.312, 8.544, 23.299], [2.808, 3.297, 23.302], [6.312, 10.018, 21.91], [10.383, 3.413, 14.203], [9.73, 2.185, 19.553], [6.311, 2.045, 21.717], [3.948, 0.809, 15.207], [9.715, 3.652, 17.896], [4.56, 2.001, 23.674], [1.062, 2.006, 23.674], [2.609, 0.939, 18.128], [7.959, 4.984, 17.912], [9.812, 3.299, 23.302], [2.813, 10.02, 21.916], [6.343, 2.352, 19.54], [6.309, 3.296, 23.301], [6.156, 6.083, 18.009], [1.062, 7.254, 23.675], [9.815, 8.548, 23.303], [2.855, 2.098, 19.62], [2.812, 2.048, 21.716], [4.601, 6.088, 20.154], [4.562, 0.634, 22.201], [4.559, 5.882, 22.195], [4.607, 4.731, 17.495], [6.315, 7.294, 21.712], [8.587, 5.487, 16.101], [8.058, 2.001, 23.673], [1.059, 10.19, 18.08], [1.219, 3.334, 19.516], [1.018, 4.853, 18.246], [8.063, 7.251, 23.668], [1.061, 5.887, 22.199], [6.183, 7.362, 19.58], [1.058, 4.448, 23.728], [7.934, 3.582, 19.588], [10.016, 1.062, 17.826], [4.427, 8.55, 19.687], [4.56, 4.442, 23.723], [2.922, 7.235, 19.655], [10.163, 6.399, 17.947], [9.818, 2.05, 21.718], [2.812, 8.546, 23.301], [0.909, 0.843, 20.09], [1.31, 4.202, 16.437], [4.639, 0.868, 20.07], [8.082, 1.032, 20.024], [8.06, 4.443, 23.724], [8.145, 6.486, 19.796], [9.814, 10.02, 21.915], [2.869, 5.733, 18.236], [1.038, 6.14, 20.095], [6.311, 4.768, 21.909], [10.015, 7.574, 19.616], [0.998, 8.971, 16.501], [4.563, 7.249, 23.668], [2.81, 7.297, 21.715], [9.822, 7.3, 21.716], [8.526, 8.639, 15.731], [8.06, 5.882, 22.197], [9.528, 8.991, 18.344], [2.809, 4.77, 21.913], [8.062, 0.632, 22.202], [4.564, 9.691, 23.726], [8.06, 9.692, 23.727], [1.064, 9.696, 23.732], [10.16, 7.594, 16.228], [1.134, 2.767, 12.852], [6.199, 1.98, 15.92], [8.206, 2.231, 12.223], [6.184, 10.27, 15.798], [4.452, 3.352, 19.161], [2.208, 5.227, 14.538], [9.104, 5.215, 14.07], [6.469, 3.702, 17.331], [7.341, 4.386, 13.397], [8.011, 7.084, 10.536], [1.397, 8.598, 19.365], [5.076, 10.072, 18.716], [4.154, 2.717, 11.672], [0.44, 6.468, 14.82], [6.714, 9.063, 18.664], [5.556, 2.571, 12.8], [4.205, 8.552, 14.93], [4.076, 5.892, 15.908], [8.004, 10.228, 17.289], [7.422, 8.164, 14.324]]}, "structure_after_r2SCAN": {"cell_angstrom": [10.5, 10.5, 29.0], "elements": "Si Si Si O O Si O Si O O O O O Si O Si O Si O O O Si O O Si O O O O O Si Si Si O Si Si O Si O O O O Si O Si O O O O O Si Si O O O Si Si O O O Si O O Si O O O O O O O O O O Hf O Hf Hf Hf O O Hf O O O O O O Hf Hf O Hf Hf O O Hf Hf O O Hf Hf Hf O O O Hf O Hf O Hf Hf O O O O O Hf O O Hf O O O O O O O O O O Hf O O O O O Hf O O Hf O O O Hf Ga Lu O O O Lu Lu O O O O Ga Ga O O O O O Lu Ga", "tags": "01111111100001010101110111110010001100111110011111000000000100001001011121112222112112211221212212122121211122121112112211112121121122212122222111111111111111111111", "positions_angstrom": [[6.223, 4.49, 6.637], [5.918, 4.244, 9.781], [9.356, 2.036, 10.764], [0.321, 1.562, 11.259], [7.133, 9.432, 13.048], [1.226, 5.56, 10.835], [1.062, 4.934, 9.361], [9.301, 7.233, 11.507], [10.232, 5.86, 11.516], [4.187, 0.811, 5.986], [7.568, 8.087, 6.088], [6.368, 3.982, 8.165], [7.666, 4.291, 5.889], [5.148, 10.028, 15.487], [9.73, 7.758, 7.569], [3.362, 0.158, 11.629], [4.166, 2.169, 8.181], [7.258, 3.124, 12.336], [9.373, 4.705, 7.824], [10.285, 8.471, 11.148], [4.64, 3.144, 16.086], [3.615, 2.279, 15.114], [4.89, 8.663, 6.442], [8.847, 7.212, 13.05], [6.071, 9.498, 11.89], [5.751, 5.836, 9.896], [7.074, 3.849, 10.883], [6.799, 10.476, 10.824], [3.679, 10.112, 8.28], [10.27, 10.38, 7.297], [7.487, 0.156, 9.39], [9.988, 9.17, 8.311], [6.169, 7.696, 6.897], [6.127, 0.39, 8.462], [6.53, 7.219, 9.989], [4.997, 7.06, 14.46], [9.416, 6.224, 5.54], [9.2, 7.764, 6.034], [9.646, 3.52, 10.18], [1.906, 4.497, 11.889], [3.554, 3.344, 13.802], [2.228, 9.61, 11.219], [1.277, 8.546, 10.464], [8.571, 9.499, 8.988], [10.389, 3.931, 8.836], [4.611, 9.785, 16.983], [8.523, 1.395, 9.534], [4.581, 3.597, 10.468], [1.895, 7.039, 10.635], [6.853, 1.281, 17.62], [9.216, 4.729, 6.193], [3.746, 9.859, 6.66], [6.428, 7.874, 8.521], [5.076, 3.48, 6.032], [2.205, 9.547, 6.119], [0.645, 10.102, 5.964], [0.906, 2.618, 6.294], [0.977, 9.071, 8.931], [0.717, 1.18, 5.492], [4.068, 6.591, 13.239], [3.995, 2.358, 6.56], [5.842, 6.102, 6.599], [2.51, 2.918, 6.168], [4.596, 0.791, 8.943], [4.199, 0.888, 10.451], [0.59, 2.769, 7.914], [10.373, 3.712, 5.617], [5.777, 8.127, 11.078], [10.183, 8.895, 5.268], [4.598, 9.998, 12.411], [2.801, 1.571, 12.28], [6.599, 6.892, 14.505], [10.42, 4.95, 21.534], [2.078, 1.805, 15.361], [10.849, 2.709, 15.819], [8.962, 1.892, 15.632], [1.671, 0.815, 21.827], [6.92, 8.723, 22.924], [3.416, 3.476, 22.926], [6.92, 10.197, 21.534], [10.837, 3.423, 13.836], [10.336, 2.358, 19.193], [6.919, 2.224, 21.341], [4.506, 0.931, 14.85], [10.289, 3.839, 17.546], [5.168, 2.18, 23.299], [1.67, 2.185, 23.299], [3.103, 1.18, 17.695], [8.52, 5.143, 17.614], [10.419, 3.478, 22.926], [3.421, 10.2, 21.54], [6.927, 2.53, 19.149], [6.916, 3.475, 22.926], [6.716, 6.235, 17.646], [1.67, 7.433, 23.3], [10.423, 8.727, 22.928], [3.43, 2.252, 19.229], [3.42, 2.227, 21.341], [5.213, 6.244, 19.789], [5.169, 0.813, 21.826], [5.167, 6.061, 21.819], [5.188, 4.864, 17.147], [6.923, 7.473, 21.337], [9.154, 5.734, 15.816], [8.665, 2.18, 23.297], [1.645, 10.303, 17.722], [1.809, 3.509, 19.134], [1.596, 5.036, 17.874], [8.67, 7.43, 23.293], [1.669, 6.066, 21.823], [6.778, 7.519, 19.206], [1.666, 4.627, 23.352], [8.532, 3.754, 19.259], [10.685, 1.269, 17.445], [5.03, 8.694, 19.314], [5.168, 4.621, 23.347], [3.532, 7.37, 19.291], [10.826, 6.645, 17.557], [10.426, 2.229, 21.342], [3.42, 8.725, 22.926], [1.527, 1.003, 19.726], [1.831, 4.377, 16.037], [5.216, 1.032, 19.694], [8.706, 1.203, 19.641], [8.668, 4.622, 23.348], [8.753, 6.638, 19.39], [10.422, 10.2, 21.539], [3.462, 5.829, 17.922], [1.632, 6.298, 19.729], [6.919, 4.947, 21.534], [10.628, 7.769, 19.249], [1.445, 9.103, 16.132], [5.171, 7.428, 23.293], [3.418, 7.476, 21.339], [10.43, 7.479, 21.34], [9.0, 8.759, 15.481], [8.668, 6.062, 21.822], [10.127, 9.299, 18.158], [3.416, 4.949, 21.537], [8.669, 0.811, 21.826], [5.172, 9.87, 23.351], [8.668, 9.872, 23.352], [1.672, 9.875, 23.356], [10.656, 7.676, 15.773], [1.234, 2.695, 12.367], [6.862, 2.203, 15.414], [8.441, 2.042, 12.088], [6.739, 10.419, 15.495], [5.041, 3.517, 18.816], [2.646, 5.343, 14.125], [9.467, 5.227, 13.813], [7.079, 3.839, 17.001], [7.731, 3.974, 13.631], [8.091, 7.061, 10.464], [2.027, 8.736, 18.983], [5.694, 10.244, 18.362], [4.306, 2.876, 12.119], [0.854, 6.553, 14.337], [7.302, 9.212, 18.298], [5.912, 2.377, 12.857], [4.729, 8.658, 14.741], [4.446, 5.966, 15.595], [8.597, 10.428, 16.973], [7.745, 8.256, 14.225]]}, "run_times": ["melt and quench of 2 cells with the learned potential PET-MAD, 64 runs (164 atoms): 2,019 to 6,539 s each on 4 vCPUs (AMD EPYC, Intel Xeon).", "r²SCAN relaxation, 128 runs (164 atoms): 152 to 1,283 s each on 16 vCPUs (AMD EPYC, Intel Xeon).", "HSE06 single point, 3 runs (164 atoms): 629 to 732 s each on 16 vCPUs (AMD EPYC)."]}